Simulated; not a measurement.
{"formula": "RbSc(SeO3)2", "space_group": "P6_3mc", "property": "Bader charges", "method": {"name": "r²SCAN, with Bader's analysis of the density", "program": "our DFT code", "known_error": "In our tests on over 100 crystals, our DFT code's and VASP's mean charges of an element differed by 0.01 e in the median, and by about 0.3 e at most, in perchlorates, where our DFT code's match a calculation with all the electrons."}, "notes": ["Sites are numbered by element in the order of the structure's list, and are given only where an element's atoms differ by 0.05 e or more.", "A Bader charge is not an oxidation state: in a salt it's usually smaller, and in an alloy it also counts how the atoms share the space.", "Our own script averages the atoms' charges, and gives any maximum of the density on a bond between two like atoms of a non-metal or metalloid to those atoms.", "The remaining notes are on the crystal's structure and ground state.", "The gap in r²SCAN is typically 20 to 30% too narrow, by our tests."], "values": {"mean_charges_e": {"Rb": 0.89, "Sc": 2.17, "Se": 2.1, "O": -1.21}, "charges_of_unlike_sites_e": {"Se1": 2.07, "Se2": 2.13}, "mean_basin_volumes_Å3": {"Rb": 25.5, "Sc": 8.4, "Se": 16.0, "O": 16.0}}, "structure": {"cell": {"a": 5.622, "c": 12.263}, "sites": [["Rb", "2b", "1/3", "2/3", 0], ["Sc", "2b", "1/3", "2/3", 0.3092], ["Se", "2a", 0, 0, 0.3441], ["Se", "2b", "1/3", "2/3", 0.6527], ["O", "6c", 0.1559, 0.8441, 0.4084], ["O", "6c", 0.4904, 0.5096, 0.7119]], "relaxed_in": "r²SCAN", "starting_structure": "a measured one from the Crystallography Open Database"}, "ground_state": {"method": "r²SCAN", "program": "our DFT code", "energy_above_hull_meV_per_atom": 0, "magnetic_order": "none"}, "notes_on_the_results": {"notes": ["The basins leave out 3% of the cell, where the density is under 0.001 electrons per bohr³."]}, "run_times": {"this_property": ["Our DFT code, r²SCAN single point with Bader charges (20 atoms, 147 k-points): 24 s on 4 vCPUs (AMD EPYC)."]}}